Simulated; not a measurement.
{"formula": "AgSn3Se4", "space_group": "Cmmm", "property": "plasma frequency and Fermi velocity", "method": {"name": "r²SCAN+rVV10", "program": "The DFT code and BoltzTraP2 26.3.1", "known_error": "In our tests on 28 metals, its plasma frequencies missed the measured ones by 13% in the median and were mostly too high, most of all in the magnets Fe and FeSn, at 1.7 and 2.6 times the measured."}, "notes": ["BoltzTraP2 interpolated the bands from 432 irreducible k-points. The sums over the Fermi surface are at 300 K, without spin–orbit coupling. The plasma frequency is Drude's, unscreened. All electrons are taken to have one mean free path λ, which isn't calculated. Correlations that make electrons heavier are left out."], "values": {"plasma_frequency_eV": 3.64, "rms_fermi_velocity_1e5_m_per_s": 5.6, "resistivity_times_mean_free_path_1e-16_ohm_m2": 22.0, "lowest_plasma_frequency_eV": 3.49, "highest_plasma_frequency_eV": 3.89, "resistivity_times_mean_free_path_along_best_axis_1e-16_ohm_m2": 18.8, "resistivity_times_mean_free_path_along_worst_axis_1e-16_ohm_m2": 24.5}, "structure": {"cell": {"a": 8.216, "b": 11.621, "c": 4.141}, "sites": [["Ag", "2a", 0, 0, 0], ["Sn", "2b", 0.5, 0, 0], ["Sn", "4f", 0.25, 0.25, 0.5], ["Se", "4h", 0.2428, 0, 0.5], ["Se", "4i", 0, 0.2459, 0]], "relaxed_in": "r²SCAN+rVV10", "starting_structure": "a calculated one from the Alexandria database"}, "ground_state": {"method": "r²SCAN+rVV10", "program": "dft", "energy_above_hull_meV_per_atom": 37, "magnetic_order": "none"}, "notes_on_the_results": {"notes": ["The plasma frequency is 3.89 eV along b, 3.53 along a and 3.49 along c, with a root mean square of 3.64. On their own k-mesh, these sums have 0.40 states per eV and atom at the Fermi level.", "The resistivity times λ is 18.8 × 10⁻¹⁶ Ω m² along b, 23.6 along a and 24.5 along c, with a harmonic mean of 22.0."]}, "run_times": {"this_property": ["r²SCAN+rVV10 single point with band energies, 5 runs (8 atoms, 240 k-points): from 8 s (bands at 74 k-points) to 21 s (bands at 320 k-points) on 16 vCPUs (AMD EPYC), summing to 68 s.", "BoltzTraP2, band interpolation and Boltzmann transport, 3 runs (8 atoms, 3 bands): from 4 s (74 irreducible k-points) to 5 s (432 irreducible k-points) on 4 vCPUs (AMD EPYC), summing to 14 s.", "Together these used 19 vCPU-minutes."]}}